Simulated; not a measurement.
{"formula": "CaCrTi(PO4)3", "space_group": "R3c", "property": "electric field gradients and quadrupole couplings", "method": {"name": "r²SCAN+U (U = 1 eV on Cr and 1.4 eV on Ti)", "program": "dft", "known_error": "In our tests on 74 crystals, none a known magnet or with a U, 83 quadrupole couplings lay typically 10% from the measured ones, but small ones can be far off, and in four salts with nearly degenerate d orbitals Fe's Mössbauer splittings were mostly 1.6 to 3 times too large."}, "notes": ["The gradients are for atoms at rest. Vzz is the tensor's principal value of largest size. A coupling is the size of eQVzz/h, for the isotope's tabulated quadrupole moment Q (Stone, IAEA, INDC(NDS)-0833, 2021). A site's number counts its element's sites in the structure's order.", "The gradients are those of the magnetic state, whose order, uneven filling of the orbitals or slight distortion can give a site a gradient or an asymmetry that the structure's symmetry forbids. Where it makes a site's atoms differ, the largest is given. An NQR line leaves out the hyperfine field of that order, which would split it.", "The remaining notes are on the crystal's structure and ground state.", "In our tests on oxides, the gap in r²SCAN with a U missed measured ones by 0.5 eV on average, and was about as often too wide as too narrow.", "r²SCAN+U can choose the wrong magnetic order, or give one to a crystal that really has none."], "caution": "Some of these results are doubtful; see the notes after them.", "structure": {"cell": {"a": 8.529, "c": 21.72}, "sites": [["Ca", "6a", 0, 0, 0.0003], ["Cr", "6a", 0, 0, 0.1437], ["Ti", "6a", 0, 0, 0.352], ["P", "18b", 0.0007, 0.2894, 0.2477], ["O", "18b", 0.017, 0.2014, 0.1898], ["O", "18b", 0.0289, 0.1894, 0.9145], ["O", "18b", 0.1523, 0.4719, 0.9733], ["O", "18b", 0.166, 0.4801, 0.2501]], "relaxed_in": "r²SCAN+U (U = 1 eV on Cr and 1.4 eV on Ti)", "starting_structure": "a calculated one from the Materials Project"}, "values": {"sites": {"Ca": {"Vzz_1e21_V_per_m2": -5.32, "asymmetry": 0.0, "isotope": "43Ca", "quadrupole_coupling_size_MHz": 5.25, "highest_NQR_line_MHz": 1.13}, "Cr": {"Vzz_1e21_V_per_m2": 0.48, "asymmetry": 0.0, "isotope": "53Cr", "quadrupole_coupling_size_MHz": 1.75, "highest_NQR_line_MHz": 0.873}, "Ti": {"Vzz_1e21_V_per_m2": -0.082, "asymmetry": 0.0, "Vzz_axis": "along c", "isotope": "49Ti", "quadrupole_coupling_size_MHz": 0.488, "highest_NQR_line_MHz": 0.105}, "P": {"Vzz_1e21_V_per_m2": -1.65, "asymmetry": 0.99}, "O1": {"Vzz_1e21_V_per_m2": 10.4, "asymmetry": 0.24, "isotope": "17O", "quadrupole_coupling_size_MHz": 6.41, "highest_NQR_line_MHz": 1.9}, "O2": {"Vzz_1e21_V_per_m2": 9.43, "asymmetry": 0.42, "isotope": "17O", "quadrupole_coupling_size_MHz": 5.84, "highest_NQR_line_MHz": 1.7}, "O3": {"Vzz_1e21_V_per_m2": 9.6, "asymmetry": 0.11, "isotope": "17O", "quadrupole_coupling_size_MHz": 5.94, "highest_NQR_line_MHz": 1.78}, "O4": {"Vzz_1e21_V_per_m2": 9.79, "asymmetry": 0.5, "isotope": "17O", "quadrupole_coupling_size_MHz": 6.06, "highest_NQR_line_MHz": 1.74}}}, "ground_state": {"method": "r²SCAN+U", "program": "dft", "energy_above_hull_meV_per_atom": 0, "magnetic_order": "antiferromagnetic"}, "notes_on_the_results": {"notes": ["Where the asymmetry is near 1, Vzz's sign and axis say little."]}, "run_times": {"this_property": ["r²SCAN+U single point with electric field gradients (36 atoms, 108 k-points, spin-polarised): 58 s on 16 vCPUs (AMD EPYC)."]}}